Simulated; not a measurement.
{"formula": "Na2Ni2ZrS4", "space_group": "P-1", "property": "band gap", "method": {"name": "HSE06, without phonons or spin–orbit coupling", "program": "dft", "known_error": "In our tests on 44 magnetic insulators of 3d metals, HSE06 missed the measured gap, mostly an edge of absorption, by 0.7 eV on average, and was usually too wide."}, "notes": ["Whether the gap is direct is judged in the zone of the magnetic cell, which is twice as large as the crystal's primitive cell and folds its bands.", "HSE06 can open a false gap in a magnetic chalcogenide, pnictide or intermetallic compound of V, Cr, Fe, Co or Ni that is really a metal, or make a real gap far too wide: in one of our tests three times the measured one.", "The remaining notes are on the crystal's structure and ground state.", "r²SCAN's large moments can open a gap in a chalcogenide or pnictide of Fe, Co or Ni that is really a metal, as FeSe is, though a real gap may also be over twice as wide.", "r²SCAN can choose the wrong magnetic order, or give one to a crystal that really has none."], "caution": "The crystal's structure or ground state is in some doubt; see the notes after the results.", "values": {"band_gap_eV": 0.7, "gap_type": "indirect, but nearly direct", "least_direct_gap_eV": 0.73, "sizes_of_the_largest_moments_within_atomic_spheres_μB": {"Ni": 0.92}}, "structure": {"cell": {"a": 3.652, "b": 7.017, "c": 7.047, "alpha": 110.46, "beta": 91.24, "gamma": 104.84}, "sites": [["Na", "2i", 0.1347, 0.267, 0.5572], ["Ni", "2i", 0.3426, 0.6278, 0.0025], ["Zr", "1a", 0, 0, 0], ["S", "2i", 0.1925, 0.4081, 0.2], ["S", "2i", 0.488, 0.9651, 0.2445]], "relaxed_in": "r²SCAN", "starting_structure": "a calculated one from the Alexandria database"}, "ground_state": {"method": "r²SCAN", "program": "dft", "energy_above_hull_meV_per_atom": 69, "band_gap_eV": 0.14, "magnetic_order": "antiferromagnetic"}, "notes_on_the_results": {"notes": ["The remaining notes are on the crystal's structure and ground state.", "The crystal's relaxation began in space group C2/m with 9 atoms in the primitive cell, and didn't keep that symmetry.", "Against the structure on which the magnetic orders were first compared, the lowest one's relaxation strains the crystal by up to 1.3% and shifts atoms by up to 0.11 Å."]}, "run_times": {"this_property": ["HSE06 single point with band energies, 3 runs (18 atoms, 3×3×3 k-mesh, spin-polarised): from 44 s (bands at 7 k-points) to 3.1 min (bands at 11 k-points) on 16 vCPUs, summing to 6.9 min.", "PBEsol+U single point, 2 runs (18 atoms, 8 k-points, spin-polarised): 13 to 14 s each on 4 vCPUs (Intel Xeon).", "PBEsol+U search for the lowest filling of the orbitals (18 atoms, 8 k-points, spin-polarised, light settings): 67 s on 4 vCPUs (Intel Xeon).", "Together these used 2.0 vCPU-hours."]}}